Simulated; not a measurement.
{"formula": "Ti6Fe5Ir", "space_group": "Cmmm", "property": "Mössbauer parameters", "of": {"nucleus": "193Ir"}, "method": {"name": "r²SCAN", "program": "dft", "known_error": "These runs use the DFT code's usual PAW data, as the ground state did."}, "notes": ["The hyperfine field rests on the calculated magnetic order, leaves out its orbital and dipolar parts, which can be as large, and isn't given as a value. It has hardly been tested at this nucleus, and may be several times off.", "Spin–orbit coupling is left out, which can move the gradients at and beside Ir. In our tests it moved some heavy elements' by next to nothing, and Bi's in Bi₂Se₃ by over half.", "The gradients are those of the magnetic state, whose order, uneven filling of the orbitals or slight distortion can give a site a gradient or an asymmetry that the structure's symmetry forbids.", "The remaining notes are on the crystal's structure and ground state.", "r²SCAN puts the magnetic metals Cr, Fe and Co too low in energy beside many of their compounds, so one that has been made can seem unstable, most of all where that element is among its competing phases.", "r²SCAN can give a metal moments that are too large, or that the real one lacks, and can choose the wrong order."], "structure": {"cell": {"a": 4.239, "b": 12.7, "c": 5.993}, "sites": [["Ti", "4k", 0, 0, 0.2418], ["Ti", "8n", 0, 0.3299, 0.247], ["Fe", "2b", 0.5, 0, 0], ["Fe", "4i", 0, 0.1662, 0], ["Fe", "4j", 0, 0.1665, 0.5], ["Ir", "2c", 0.5, 0, 0.5]], "relaxed_in": "r²SCAN", "starting_structure": "a calculated one from the Alexandria database"}, "values": {"sites": {"Ir": {"isomer_shift_mm_per_s": 2.3, "quadrupole_splitting_mm_per_s": 0.26, "Vzz_1e21_V_per_m2": 1.55, "asymmetry": 0.8, "Vzz_axis": "along c", "contact_hyperfine_field_T": null}}}, "ground_state": {"method": "r²SCAN", "program": "dft", "energy_above_hull_meV_per_atom": 4, "magnetic_order": "ferrimagnetic"}, "notes_on_the_results": {"notes": ["The parameters are for atoms at rest. Velocities are for the γ ray of 73 keV. The splitting has the sign of eQVzz, for the ground level's tabulated quadrupole moment Q of +751 mb (Stone, IAEA, INDC(NDS)-0833, 2021).", "At Ir the calculation gives a contact hyperfine field of +55.8 T, counted as positive along the crystal's net spin moment.", "By Löwdin's projections in the DFT code, Ir's d orbitals hold 8.00 electrons, and dxy + dx²−y² − (dxz + dyz)/2 − dz² is +0.02, with z along the axis of Vzz. These counts move charge from anions to cations, so they compare only between sites with like neighbours, and to about 0.03 electron. A positive imbalance makes Vzz more positive, but uneven p orbitals, which aren't counted, often outweigh it.", "The isomer shift is against Ir metal, from the density at the nucleus by a straight line that is fitted to the measured shifts of 7 sites. So few sites make the known error itself unsure, and five of them are complex ions, which we calculated in salts of our own choice."]}, "run_times": {"this_property": ["r²SCAN single point with electric field gradients (12 atoms, 1,152 k-points, spin-polarised): 2.1 min on 16 vCPUs (Intel Xeon).", "r²SCAN single point with electric field gradients on a coarser k-mesh as a check (12 atoms, 540 k-points, spin-polarised): 2.0 min on 4 vCPUs (Intel Xeon).", "r²SCAN single point (12 atoms, 540 k-points, spin-polarised): 1.8 min on 16 vCPUs (Intel Xeon).", "Together these used 69 vCPU-minutes."]}}